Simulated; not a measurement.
{"formula": "Ni2PtSi", "space_group": "I4/mcm", "property": "relaxed structure and formation energy", "method": {"name": "r²SCAN", "program": "dft", "known_error": "On alloys and other crystals with few anions or none in our tests, it missed measured formation enthalpies by 0.05 eV per atom and volumes by 1.5% on average. Its competing phases and elements may have used any of our builds. Put on one zero, their energies agreed within 0.13 meV per atom in nine of ten, but about one magnetic run in fifty ended in another state."}, "notes": ["A learned potential took the relaxation's first steps, and DFT finished it. No distortion of lower symmetry was looked for, except any that an order of spins or orbitals brings, so the crystal may be unstable against one.", "The values with spin–orbit coupling rest on a further run, with no atom moved. All the others leave it out.", "The hull is built from a list of measured and predicted phases of these elements, in the same method. Most of those were relaxed by a learned potential and then loosely by DFT, which in a few left the potential's cell as it was.", "In our tests the cohesive energies of 22 transition metals missed by 0.4 eV per atom on average, and a compound carries its elements' errors in proportion.", "The states at the Fermi level are averaged over about 0.1 eV.", "The formation energy is relative to ferromagnetic fcc Ni, fcc Pt and diamond Si."], "values": {"formation_energy_eV_per_atom": -0.49, "energy_above_hull_meV_per_atom": 19, "cohesive_energy_eV_per_atom": 5.4, "band_gap_eV": 0.0, "states_at_fermi_level_per_eV_per_atom": 0.27, "unenhanced_sommerfeld_coefficient_mJ_per_K2_per_mol_of_atoms": 0.64, "density_g_per_cm3": 11.83, "volume_Å3_per_atom": 11.95, "magnetic_order": "none", "formation_energy_with_spin_orbit_eV_per_atom": -0.482, "band_gap_with_spin_orbit_eV": 0.0, "states_at_fermi_level_with_spin_orbit_per_eV_per_atom": 0.26, "dimensions_of_bonding": 3, "is_polar": false, "nearest_neighbours_Å": {"Ni–Si": 2.3, "Pt–Si": 2.53}, "neighbours": {"Ni": "4 Si (2 at 2.30 and 2 at 2.91 Å, the nearest two 108° apart), 5 Ni (4 at 2.60 and 1 at 2.69 Å) and 4 Pt at 2.62 Å", "Pt": "4 Si at 2.53 Å and 8 Ni at 2.62 Å [distorted cuboctahedron]", "Si": "8 Ni (4 at 2.30 and 4 at 2.91 Å) and 4 Pt at 2.53 Å [distorted cuboctahedron]"}, "shortest_distances_of_other_pairs_Å": {"Pt–Pt": 3.58, "Si–Si": 3.58}, "lowest_mixture_of_other_formulas": [{"formula": "Ni3Si", "space_group": "Pm-3m", "share_of_atoms": 0.556, "formation_energy_eV_per_atom": -0.437, "structure_is_from": "the Materials Project"}, {"formula": "Pt2Si", "space_group": "I4/mmm", "share_of_atoms": 0.333, "formation_energy_eV_per_atom": -0.769, "structure_is_from": "the Materials Project"}, {"formula": "Ni3Pt", "space_group": "Pm-3m", "share_of_atoms": 0.111, "formation_energy_eV_per_atom": -0.09, "structure_is_from": "the Materials Project"}], "energy_above_that_mixture_meV_per_atom": 19}, "structure": {"cell": {"a": 5.056, "c": 7.481}, "sites": [["Ni", "8h", 0.1883, 0.6883, 0], ["Pt", "4a", 0, 0, 0.25], ["Si", "4b", 0, 0.5, 0.25]], "relaxed_in": "r²SCAN", "before_relaxation": {"source": "a calculated one, made by putting other elements into a structure from the Materials Project or the Crystallography Open Database and relaxing it with the learned potential PET-OMat", "space_group": "I4/mcm", "cell": {"a": 5.117, "c": 7.498}, "sites": [["Ni", "8h", 0.1917, 0.6917, 0], ["Pt", "4a", 0, 0, 0.25], ["Si", "4b", 0, 0.5, 0.25]]}}, "notes_on_the_results": {"notes": ["Another structure of this formula, one from Alexandria in space group Fmmm, lies 31 meV per atom above the crystal.", "No lower state came from starting with parallel spins.", "It has no gap, as the valence and conduction bands overlap, by at least 0.39 eV.", "With spin–orbit coupling it has no gap, as the valence and conduction bands overlap by at least 0.32 eV. Without it there is none, as they overlap by at least 0.39 eV. The two overlaps come from different k-points, so a change in them needn't all be the coupling's."]}, "run_times": {"relaxation_and_ground_state": ["r²SCAN single point, 5 runs (8 atoms): from 5 s (7×7×7 k-mesh, light settings) to 8 s (7×7×7 k-mesh, spin-polarised, light settings) on 4 vCPUs, summing to 33 s.", "r²SCAN relaxation (8 atoms, 432 k-points, 6 steps): 7 s on 4 vCPUs (AMD EPYC 9R45).", "r²SCAN single point with band energies, 4 runs (8 atoms, 8×8×8 k-mesh): from 6 s (bands at 24 k-points) to 23 s (bands at 643 k-points) on 4 vCPUs, summing to 55 s.", "r²SCAN single point with density of states (8 atoms, 6×6×6 k-mesh, 12×12×12 k-mesh for the density of states): 11 s on 4 vCPUs (AMD EPYC 9R45).", "r²SCAN+SOC single point with density of states (8 atoms, 6×6×6 k-mesh, 12×12×12 k-mesh for the density of states): 37 s on 4 vCPUs (AMD EPYC 9R14).", "r²SCAN+SOC single point with band energies (8 atoms, 6×6×6 k-mesh, bands at 12 k-points): 20 s on 4 vCPUs (Intel Xeon Platinum 8175M).", "Together these used 11 vCPU-minutes."]}}